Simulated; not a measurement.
{"formula": "BaY6Si3B6O24F2", "space_group": "P3m1", "property": "Seebeck coefficient against doping and temperature", "of": {"carriers": "electrons"}, "method": {"name": "Boltzmann equation at a constant relaxation time, on r²SCAN's bands with spin–orbit coupling", "program": "The DFT code and BoltzTraP2 26.3.1", "known_error": "In our only tests with gaps over 1 eV in r²SCAN, on three oxides and TiCoSb, whose gaps reach 2.2 eV, it fell short of all 14 measured coefficients, typically by a third. Our checks add no k-points between the lines that a note describes, so a value can occasionally be off by several times what they show, above all where many bands cross near an edge, as in a supercell."}, "notes": ["Each mass is that of one parabolic band with as many electrons and the same conductivity or Seebeck coefficient.", "The values without an axis are for grains of all orientations side by side.", "While one sign of carrier conducts, the coefficient depends on how the relaxation time changes with energy, and not on its length. The second set of values has scattering in proportion to the density of states, which in doped crystals missed measurements by more, nearly always falling short, and sometimes had the wrong sign.", "The highest power factor is sought among the dopings of 10¹⁷ to 10²¹ per cm³ that give the coefficient the carriers' own sign, and leave the Fermi level within 0.5 eV of the gap.", "Doping only moves the Fermi level in the static crystal's bands, which is crude at 10²¹ per cm³. Phonon drag and polarons are left out, and whether the crystal can be so doped or so heated isn't calculated.", "The remaining notes are on the crystal's structure and ground state.", "The gap in r²SCAN is typically 20 to 30% too narrow, by our tests."], "structure": {"cell": {"a": 10.644, "c": 4.687}, "sites": [["Ba", "1a", 0, 0, -0.0074], ["Y", "3d", 0.2151, 0.7849, 0.0511], ["Y", "3d", 0.7842, 0.2158, 0.0038], ["Si", "3d", 0.4927, 0.5073, 0.6022], ["B", "6e", 0.2505, 0.0002, 0.5223], ["O", "3d", 0.1105, 0.8895, 0.4007], ["O", "3d", 0.4262, 0.5738, 0.8221], ["O", "3d", 0.5694, 0.4306, 0.7713], ["O", "3d", 0.856, 0.144, 0.4076], ["O", "6e", 0.002, 0.263, 0.8243], ["O", "6e", 0.0261, 0.3922, 0.3806], ["F", "1b", "1/3", "2/3", 0.2585], ["F", "1c", "2/3", "1/3", 0.2064]], "relaxed_in": "r²SCAN", "starting_structure": "a calculated one from the Materials Project"}, "values": {"net_doping_per_cm3": [1e+18, 1e+19, 1e+20, 1e+21], "seebeck_coefficient_microvolt_per_K": {"300 K": [-494, -299, -127, -25], "600 K": [-591, -394, -205, -67], "900 K": [-650, -452, -259, -103]}, "seebeck_coefficient_with_scattering_by_density_of_states_microvolt_per_K": {"300 K": [-437, -243, -73, -33], "600 K": [-527, -330, -144, -30], "900 K": [-585, -387, -196, -45]}, "seebeck_coefficient_by_axis_microvolt_per_K": {"a": {"300 K": [-485, -289, -112, 25], "600 K": [-560, -362, -169, -14], "900 K": [-606, -407, -212, -51]}, "c": {"300 K": [-507, -312, -144, -38], "600 K": [-619, -422, -234, -82], "900 K": [-680, -482, -288, -118]}}, "conductivity_over_relaxation_time_1e18_per_ohm_m_s": {"300 K": [0.025, 0.25, 2.3, 12], "600 K": [0.02, 0.2, 1.8, 11], "900 K": [0.016, 0.16, 1.5, 11]}, "conductivity_over_relaxation_time_by_axis_1e18_per_ohm_m_s": {"a": {"300 K": [0.021, 0.21, 1.8, 3.6], "600 K": [0.014, 0.14, 1.2, 3.8], "900 K": [0.0096, 0.095, 0.85, 3.7]}, "c": {"300 K": [0.034, 0.34, 3.2, 28], "600 K": [0.031, 0.31, 3.0, 26], "900 K": [0.029, 0.29, 2.8, 24]}}, "fermi_level_above_the_conduction_band_bottom_eV": {"300 K": [-0.08, -0.02, 0.06, 0.25], "600 K": [-0.23, -0.11, 0.02, 0.24], "900 K": [-0.41, -0.23, -0.04, 0.21]}, "conductivity_mass_in_electron_masses": {"300 K": [1.1, 1.1, 1.2, 2.4], "600 K": [1.4, 1.4, 1.5, 2.5], "900 K": [1.8, 1.8, 1.9, 2.7]}, "seebeck_mass_in_electron_masses": {"300 K": [1.0, 1.0, 1.0, 0.84], "600 K": [1.1, 1.1, 1.1, 1.1], "900 K": [1.1, 1.1, 1.1, 1.2]}, "highest_power_factor_over_relaxation_time_1e10_W_per_m_K2_s": {"300 K": 3.7, "600 K": 8.2, "900 K": 13}, "doping_at_that_power_factor_per_cm3": {"300 K": 8e+19, "600 K": 2e+20, "900 K": 4e+20}, "seebeck_coefficient_at_that_power_factor_microvolt_per_K": {"300 K": -142, "600 K": -160, "900 K": -164}, "gap_of_these_bands_eV": 5.92}, "ground_state": {"method": "r²SCAN", "program": "dft", "energy_above_hull_meV_per_atom": 0, "magnetic_order": "none"}, "notes_on_the_results": {"notes": ["The bands have a gap of 5.92 eV, against a gap of 5.92 eV without spin–orbit coupling.", "Within 0.3 eV of their bottom, the conduction bands have minima at Γ (one valley).", "The sums count the calculated bands' states within 1.2 eV of the band edges, with BoltzTraP2's limit on the Fermi function's argument (fd._FD_XMAX) set to 60. For the second set, our script finds the mean squared velocity at each energy in bins of 0.005 meV, on up to eight randomly shifted k-meshes.", "BoltzTraP2 interpolated the bands from 395 k-points that symmetry leaves distinct, and misses further points near the edges by about 1 meV. The crystal's lattice planes lie up to 9.2 Å apart, so each k-point near a band edge was put on a line of 16 across the zone, at right angles to those planes. As a check, the sums were repeated with lines of half as many, with other random shifts. That changes the given tables of Seebeck coefficients and conductivities by 1% or less, with a coefficient's size taken as at least 86 μV/K and at most 500."]}, "run_times": {"this_property": ["r²SCAN+SOC single point with band energies, 2 runs (42 atoms, 36 k-points): 54 s (bands at 20 k-points) and 2.5 min (bands at 64 k-points) on 16 vCPUs (AMD EPYC).", "r²SCAN+SOC single point with band energies, 3 runs (42 atoms, 36 k-points, bands at 119 k-points): 8.1 to 10 min each on 16 vCPUs (Intel Xeon), summing to 27 min.", "BoltzTraP2, band interpolation and Boltzmann transport, 2 runs (42 atoms, 60 bands): 60 s (187 irreducible k-points) and 81 s (395 irreducible k-points) on 4 vCPUs (AMD EPYC).", "BoltzTraP2, band interpolation and search for valleys (42 atoms, 60 bands, 44 irreducible k-points): 3 s on 4 vCPUs (AMD EPYC).", "Together these used 8.2 vCPU-hours."]}}